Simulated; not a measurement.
{"formula": "KSeF5", "space_group": "Pnma", "property": "refractive index and optical absorption", "method": {"name": "r²SCAN by independent particles, moved to HSE06's gap, without excitons, local fields, phonons or spin–orbit coupling", "program": "dft", "known_error": "In our tests on 54 crystals with direct gaps over 1.2 eV, it missed the refractive index measured below the gap by 3% on average, while Abbe numbers were about a quarter too high, and absorption near the edge was often only half the measured."}, "notes": ["The onsets rest on HSE06's gap, which is too narrow in such halides, and leave out excitons, which lower a real edge and so take back part of that error. In our tests on five, that gap lay from 1.5 eV under the measured edge of absorption to 0.3 above it.", "The remaining notes are on the crystal's structure and ground state.", "The gap of a halide in r²SCAN is typically 25 to 35% too narrow, by our tests."], "caution": "The crystal's structure or ground state is in some doubt; see the notes after the results.", "structure": {"cell": {"a": 9.703, "b": 5.914, "c": 7.526}, "sites": [["K", "4c", 0.1611, 0.25, 0.1376], ["Se", "4c", 0.0847, 0.25, 0.6426], ["F", "4c", 0.2572, 0.25, 0.7053], ["F", "8d", 0.0689, 0.0279, 0.8172], ["F", "8d", 0.1449, 0.0305, 0.4807]], "relaxed_in": "r²SCAN", "starting_structure": "a guess, made by putting other elements into another crystal's structure, and relaxing or resizing it with learned potentials"}, "values": {"refractive_index_at_long_wavelengths": 1.54, "electronic_permittivity": 2.37, "refractive_index_at_589_nm": 1.55, "refractive_index_at_589_nm_by_polarisation": {"along a": 1.48, "along b": 1.6, "along c": 1.59}, "birefringence_at_long_wavelengths": 0.11, "birefringence_at_589_nm": 0.116, "abbe_number": 51, "onset_of_direct_absorption_at_1_per_μm_eV": 6.36, "onset_above_band_gap_eV": 0.1, "onset_of_direct_absorption_at_10_per_μm_eV": 6.87, "direct_absorption_at_589_nm_per_μm": 0, "efficiency_of_an_ideal_solar_cell_0.5_μm_thick_by_direct_absorption_percent": 0.0}, "ground_state": {"method": "r²SCAN", "program": "dft", "energy_above_hull_meV_per_atom": 0, "magnetic_order": "none"}, "notes_on_the_results": {"notes": ["Every transition is moved up by 1.10 eV, which makes the least direct gap 6.27 eV, as in HSE06. That is also its band gap, to within 0.02 eV.", "The transition across r²SCAN's least direct gap, at Γ, is forbidden or nearly so: its Kane energy 2|p|²/m is under 0.01 eV. The first transition at that point whose mean Kane energy is 1 eV or more lies 1.68 eV higher.", "Some polarisation reaches 1 per μm at 6.34 eV, and at 6.93 eV all of them do, a spread of 0.59 eV. By axis, it is first reached at 6.34 eV along a, 6.93 eV along b and 6.71 eV along c.", "Up to 13 eV, the mean ε₂, smoothed by 0.1 eV, has 5 peaks, of which the lowest in energy and the most prominent are 0.55 at 7.0 eV, 5.4 at 8.3 eV, 1.8 at 9.5 eV and 3.4 at 11.2 eV.", "The remaining notes are on the crystal's structure and ground state.", "Learned potentials relaxed some other structures of this formula and put them higher, and DFT didn't calculate them, so one may still be lower."]}, "run_times": {"this_property": ["HSE06 single point with band energies (28 atoms, 18 k-points, bands at 7 k-points): 34 s on 16 vCPUs (Intel Xeon).", "r²SCAN single point with independent-particle optics (28 atoms, 54 k-points, 210 bands, k·p interpolation between the k-points): 2.9 min on 4 vCPUs (Intel Xeon).", "r²SCAN single point with independent-particle optics (28 atoms, 54 k-points, 1 k-point for the optics, 56 empty bands): 71 s on 4 vCPUs (Intel Xeon).", "Together these used 25 vCPU-minutes."]}}